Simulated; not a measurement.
{"formula": "AgBi4F13", "space_group": "I-4", "property": "point defect", "of": {"defect": "Bi vacancy"}, "method": {"name": "HSE06 supercell at one k-point, with the atoms held where r²SCAN left them after a search in PBEsol, and corrected for its size", "program": "VASP 6.6.1, with our DFT code for the band gap and the permittivities, and pydefect 0.10.1 for the correction", "known_error": "This sort of defect wasn't checked systematically, but donors' levels deeper than 0.1 eV were 0.3 eV from measured ones on average, and anion vacancies' 0.5 eV; it binds localised holes less deeply than our study in r²SCAN, by up to 2 eV in the widest gaps."}, "notes": ["Charges from +1 to −3 were calculated, in a supercell of 72 atoms whose images lie 10.9 Å apart. There, at one mean-value k-point, away from Γ, VASP relaxed 53 defect structures with PBEsol, and then, with r²SCAN, the best at each charge that the defect held. A relaxation stops, often at its first step in the second functional, once it is predicted to gain under 4 meV more in the first or 8 meV in the second, and that gain is counted. One that runs out of steps may have up to 50 meV left. The size correction (after Kumagai and Oba) uses a static permittivity of 20 to 36 by axis.", "In such a compound of Bi, HSE06's gap may be too wide as well as too narrow, and the levels' depths err with it.", "The remaining notes are on the crystal's structure and ground state.", "r²SCAN puts Cu's and Ag's filled d levels too high, so such a compound's gap is typically 1 to 2 eV too narrow, and can close.", "With spin–orbit coupling a gap in r²SCAN is usually too narrow, so it needn't be nearer the real one than the gap without."], "caution": "Some of these results are doubtful; see the notes after them.", "structure": {"cell": {"a": 9.093, "c": 6.043}, "sites": [["Ag", "2a", 0, 0, 0], ["Bi", "8g", 0.0618, 0.2976, 0.5095], ["F", "2c", 0, 0.5, 0.25], ["F", "8g", 0.0665, 0.3588, 0.8935], ["F", "8g", 0.0834, 0.8588, 0.6871], ["F", "8g", 0.1204, 0.7704, 0.2765]], "relaxed_in": "r²SCAN", "starting_structure": "a guess, made by putting other elements into another crystal's structure, and relaxing or resizing it with learned potentials"}, "values": {"host_band_gap_eV": 5.66, "stable_charges": null, "transition_levels": [{"charges": "0/-1", "above_valence_band_eV": null, "below_conduction_band_eV": null}, {"charges": "-1/-2", "above_valence_band_eV": null, "below_conduction_band_eV": null}, {"charges": "-2/-3", "above_valence_band_eV": 0.81, "below_conduction_band_eV": 4.85}]}, "ground_state": {"method": "r²SCAN", "program": "our DFT code", "energy_above_hull_meV_per_atom": 0, "magnetic_order": "none"}, "notes_on_the_results": {"notes": ["VASP then ran HSE06 on two of the defect's structures and on the perfect cell, with the atoms held. Those are the states that were stable in r²SCAN or might become so, and the hybrid hasn't tested any other charge. The valence-band top is the perfect cell's highest level, moved by r²SCAN's step from its k-point to the true top, and the gap of 5.7 eV is HSE06's by our DFT code. These values leave out spin–orbit coupling, which narrows the ground state's gap by 0.84 eV.", "As the Fermi level rises through the gap, the defect's charge seems to go from 0 to −1, then −2, then −3. (0/−1) isn't settled: at a charge of 0, a further hole may well be held like the one before it, but this method can't show by how much. (−1/−2) isn't settled: at a charge of −1, a further hole may well be held like the one before it, but this method can't show by how much. (−2/−3) lies 0.81 eV above the valence-band top and 4.85 eV below the conduction-band bottom. It isn't known whether the defect can turn positive.", "Counting from the valence-band top, the study from r²SCAN's energies, in the same gap, has (0/−1) not settled; (−1/−2) not settled; (−2/−3) at 1.85 eV. That study's energy at a charge of −2 isn't plain r²SCAN's, whose self-interaction tends to spread a carrier. The trapped hole's energy is taken from its orbital, as calculated in the same structure without that carrier. Not all of that study's levels are settled.", "At a charge of −3, its 9 nearest F (at first 2.22 to 2.67 Å away) move by up to 0.4 Å outwards. At a charge of −2, with one unpaired electron and 62% of the atoms' spin on one Ag, its 9 nearest F (at first 2.22 to 2.67 Å away) move by up to 0.4 Å outwards.", "At a charge of −2, HSE06 leaves a force of 0.7 eV/Å, net of any in the perfect cell, on an atom, so that state might gain up to some tenths of an eV by relaxing. With self-interaction taken out, the study in r²SCAN traps a hole 1.85 eV from the valence-band top, at a charge of −2. Methods can differ by half an eV or more on such a carrier, even on one structure.", "At a charge of +1, 0 and −1 at least one starting structure didn't settle, or rearranged the whole cell, and is left out. At a charge of −1 or above, the vacancy's holes can bond the anions around it in many ways. So further starting structures brought those anions together, or moved one towards the empty site. The most promising new structures, if any, were also relaxed in r²SCAN, and count where it finds them clearly lower. A still lower one isn't ruled out."]}, "run_times": {"this_property": ["Our DFT code, r²SCAN single point (18 atoms, 45 k-points): 11 s on 4 vCPUs (AMD EPYC).", "Our DFT code, HSE06 single point with band energies (18 atoms, 3×3×3 k-mesh, bands at 3 k-points): 54 s on 16 vCPUs (AMD EPYC).", "Our DFT code, r²SCAN single point with band energies (18 atoms, 5×5×5 k-mesh, bands at 4 k-points): 29 s on 4 vCPUs (Intel Xeon).", "Our DFT code, r²SCAN DFPT Γ-point phonons, permittivity and Born charges with their ground state (18 atoms, 45 k-points, further k-points of its own for the field's response): 49 s on 16 vCPUs (AMD EPYC).", "pydefect, finite-size charge corrections, 42 runs: 1 to 4 s each on 4 vCPUs, summing to 89 s.", "Its runs, timed or not, include those on the perfect crystal, and the semilocal search for the defect's structures."]}}